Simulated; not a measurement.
{"formula": "C22H16N2O2", "space_group": "P-1", "property": "spin–orbit splittings at the band edges", "method": {"name": "r²SCAN with spin–orbit coupling", "program": "dft", "known_error": "In our tests on 11 semiconductors with no atom heavier than tellurium, r²SCAN's split-off energies were typically 5% under the measured ones (in Carrier and Wei, arXiv:cond-mat/0403409), while its gaps are usually too narrow, and its spin splittings have had only one test against measurement (Sakano et al., arXiv:1205.3005)."}, "notes": ["The bands, and so the gap, were made self-consistent with spin–orbit coupling, with no atom moved.", "The crystal has an inversion, which with time reversal keeps every level twofold, so no band's spins are split.", "Coordinates of k are in the reciprocal axes of the conventional cell."], "caution": "The crystal's structure or ground state is in some doubt; see the notes after the results.", "values": {"r²SCAN_gap_without_the_coupling_eV": 1.29, "r²SCAN_gap_with_the_coupling_eV": 1.29, "valence_top_at": "zone-boundary point k = (0.5, 0, 0)", "conduction_bottom_at": "zone-boundary point k = (0, 0.5, 0)", "valence_spin_splitting_meV": 0, "valence_spin_splitting_coefficient_α_eV_Å": 0, "conduction_spin_splitting_meV": 0, "conduction_spin_splitting_coefficient_α_eV_Å": 0}, "structure": {"cell": {"a": 3.825, "b": 6.232, "c": 15.616, "alpha": 94.73, "beta": 91.43, "gamma": 98.74}, "sites": [["C", "2i", 0.0331, 0.413, 0.2883], ["C", "2i", 0.0991, 0.3614, 0.8556], ["C", "2i", 0.1113, 0.7415, 0.2132], ["C", "2i", 0.1814, 0.2431, 0.9316], ["C", "2i", 0.1786, 0.6945, 0.7821], ["C", "2i", 0.1843, 0.6333, 0.2854], ["C", "2i", 0.2409, 0.5835, 0.852], ["C", "2i", 0.2943, 0.3995, 0.4279], ["C", "2i", 0.341, 0.2826, 0.4983], ["C", "2i", 0.4125, 0.7457, 0.3559], ["C", "2i", 0.458, 0.6204, 0.4295], ["H", "2i", 0.044, 0.8499, 0.6399], ["H", "2i", 0.0462, 0.0748, 0.9249], ["H", "2i", 0.1022, 0.3221, 0.9918], ["H", "2i", 0.225, 0.912, 0.2135], ["H", "2i", 0.225, 0.1128, 0.4974], ["H", "2i", 0.2931, 0.8636, 0.7787], ["H", "2i", 0.4098, 0.6675, 0.9051], ["H", "2i", 0.4658, 0.2398, 0.9385], ["O", "2i", 0.44, 0.0623, 0.6457], ["N", "2i", 0.0921, 0.3038, 0.3577]], "relaxed_in": "r²SCAN+rVV10", "starting_structure": "a measured one from the Crystallography Open Database"}, "ground_state": {"method": "r²SCAN+rVV10", "program": "dft", "energy_above_hull_meV_per_atom": 142, "magnetic_order": "none"}, "notes_on_the_results": {"notes": ["Without the coupling, neither edge is a threefold level that lies clear of the other bands, so no split-off energy is given.", "The remaining notes are on the crystal's structure and ground state.", "In our tests on crystals of molecules, so narrow a gap in r²SCAN+rVV10 was typically 25 to 40% narrower than HSE06's, which may itself be too narrow."]}, "run_times": {"this_property": ["r²SCAN single point, 2 runs (42 atoms): 5 s (30 k-points) and 9 s (108 k-points) on 16 vCPUs (AMD EPYC).", "r²SCAN single point with band energies, 3 runs (42 atoms, 30 k-points): from 6 s (bands at 15 k-points) to 10 s (bands at 66 k-points) on 16 vCPUs (AMD EPYC), summing to 26 s.", "r²SCAN+SOC single point with band energies (42 atoms, 30 k-points, with a search for the band edges over many further k-points): 19 s on 16 vCPUs (AMD EPYC).", "Together these used 16 vCPU-minutes."]}}